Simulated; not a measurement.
{"formula": "CoPd3", "space_group": "Pm-3m", "property": "Bader charges", "method": {"name": "r²SCAN, with Bader's analysis of the density", "program": "our DFT code", "known_error": "In our tests on over 100 crystals, our DFT code's and VASP's mean charges of an element differed by 0.01 e in the median, and by about 0.3 e at most, in perchlorates, where our DFT code's match a calculation with all the electrons."}, "notes": ["A Bader charge is not an oxidation state: in a salt it's usually smaller, and in an alloy it also counts how the atoms share the space.", "Our own script averages the atoms' charges, and gives any maximum of the density on a bond between two like atoms of a non-metal or metalloid to those atoms.", "Electrons between the atoms, as in an electride, count as an atom's unless the density has a maximum there.", "The remaining notes are on the crystal's structure and ground state.", "r²SCAN puts the magnetic metals Cr, Fe and Co too low in energy beside many of their compounds, so one that has been made can seem unstable, most of all where that element is among its competing phases.", "r²SCAN can give a metal moments that are too large, or that the real one lacks, and can choose the wrong order."], "caution": "The crystal's structure or ground state is in some doubt; see the notes after the results.", "structure": {"cell": {"a": 3.847}, "sites": [["Co", "1a", 0, 0, 0], ["Pd", "3c", 0, 0.5, 0.5]], "relaxed_in": "r²SCAN", "starting_structure": "a calculated one from the Materials Project"}, "values": {"mean_charges_e": {"Co": 0.59, "Pd": -0.2}, "mean_basin_volumes_Å3": {"Co": 11.0, "Pd": 15.3}}, "ground_state": {"method": "r²SCAN", "program": "our DFT code", "energy_above_hull_meV_per_atom": 30, "magnetic_order": "ferromagnetic"}, "notes_on_the_results": {"notes": ["The remaining notes are on the crystal's structure and ground state.", "Another structure of this formula, one from Alexandria in space group P4/mmm, lies 25 meV per atom below the crystal."]}, "run_times": {"this_property": ["Our DFT code, r²SCAN single point with Bader charges (4 atoms, 3,456 k-points, spin-polarised): 45 s on 4 vCPUs (AMD EPYC)."]}}